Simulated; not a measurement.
{"formula": "Zr2IrP", "space_group": "P2_1/m", "property": "optical response and colour of a metal", "method": {"name": "r²SCAN", "program": "dft", "known_error": "In our tests on 21 metals, its reflectance near 633 nm missed the measured one by 4 percentage points in the median, but by 19 to 28 in copper, TiN and AuAl₂, and in an earlier test by 38 in VN."}, "notes": ["The spectrum is that of independent particles, without local fields or spin–orbit coupling. The free electrons' damping isn't calculated, but taken as 0.1 eV. The transitions between bands are smeared by 0.1 eV, and their lifetimes, which would smooth peaks and dips, are left out.", "A reflectance is a flat surface's at normal incidence, and the colour is that of its mirror reflection in daylight. They and ε are means over polarisations. The film is free-standing and has that mean ε, and the sunlight is AM1.5G. The sphere is far smaller than the wavelength, and a value for a range is a mean over photon energy.", "The lowest plasmon is taken as the first energy at which ε₁ rises through zero with an ε₂ under 2, or under 5 if that zero is sharp. The strongest peak of energy loss can lie far higher. Over 8 eV ε₁ often grazes zero, so the plasmon can be many eV wide, and another zero could have counted. Its energy hasn't been tested against measurement."], "structure": {"cell": {"a": 5.322, "b": 3.815, "c": 7.6, "beta": 109.48}, "sites": [["Zr", "2e", 0.2076, 0.25, 0.4222], ["Zr", "2e", 0.7265, 0.25, 0.9336], ["Ir", "2e", 0.1334, 0.25, 0.7911], ["P", "2e", 0.6242, 0.25, 0.2954]], "relaxed_in": "r²SCAN", "starting_structure": "a guess, made by putting other elements into another crystal's structure, and relaxing or resizing it with learned potentials"}, "values": {"unscreened_plasma_energy_of_free_electrons_eV": 3.34, "least_unscreened_plasma_energy_over_polarisations_eV": 2.77, "polarisation_of_plasmon_and_onset": "in the direction in which the crystal conducts best", "lowest_plasmon_eV": 17.74, "interband_onset_eV": null, "reflectance_percent": {"450 nm": 44, "550 nm": 46, "633 nm": 48, "650 nm": 48}, "permittivity_at_633_nm": {"ε1": 4.2, "ε2": 18}, "interband_ε2": {"0.5 eV": 65, "0.75 eV": 35, "1 eV": 21, "1.25 eV": 21, "1.5 eV": 23, "2 eV": 17, "3 eV": 16, "5 eV": 12}, "colour_CIELAB": {"L*": 74, "a*": 1, "b*": 2, "C*": 2}, "sunlight_absorbed_by_an_opaque_piece_percent": 48, "daylight_through_a_10_nm_film_percent": 27, "width_of_hyperbolic_range_eV": 0.0, "absorption_of_a_small_sphere_in_water_um2_per_um3": {"400 to 700 nm": 12, "700 to 1350 nm": 5.7}, "mean_interband_ε2_from_800_to_2500_nm": 29}, "ground_state": {"method": "r²SCAN", "program": "dft", "energy_above_hull_meV_per_atom": 67, "magnetic_order": "none"}, "notes_on_the_results": {"notes": ["The free electrons' plasma energy is 3.34 eV (3.8 at 53° from a, 3.4 along b and 2.8 at 33° from c). The plasmon is given for light polarised in the direction in which the crystal conducts best. That polarisation's ε₁ first rises through zero at 1.16 eV, but with an ε₂ of 19 that is too damped to count as a plasmon. The lowest zero that is sharp, or has little loss, is the plasmon at 17.74 eV.", "For light polarised in the direction in which the crystal conducts best, the ε₂ of the transitions between bands is already over 1 at 0.3 eV, the lowest energy that is looked at, so no onset is given. A clear window, in which it stays under 1 just above the plasmon, is looked for only where the plasmon lies under 5 eV.", "At 633 nm, by axis, ε is 1.9 + 20i at 22° from c, 4.8 + 12i at 42° from a and 6.0 + 21i along b. Depending on the polarisation, the reflectance runs from 41 to 53%, a contrast of 12 points.", "The absorption of a small sphere of it in water has no strong, clear peak between 0.5 and 5 eV, but rises to 42 μm² per μm³ by 5 eV. The sphere's plasmon needs ε₁ near −3.5 and a small ε₂.", "From 4.34 eV to 4.99 eV, ε₁ is negative for one polarisation and positive for another, and that is the widest of several such stretches. But to count as hyperbolic it has to be larger in size than ε₂ in both, and no such range is 0.05 eV wide. Within that stretch it comes nearest at 4.68 eV, where ε is −2.4 + 12i along b and 2.8 + 13i at 51° from a."]}, "run_times": {"this_property": ["r²SCAN single point with independent-particle optics (8 atoms, 420 k-points, 210-point k-mesh for the optics, 121 bands, k·p interpolation between the k-points): 70 s on 4 vCPUs (AMD EPYC)."]}}